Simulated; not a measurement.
{"formula": "Cs2NaNiBr6", "space_group": "P-3m1", "property": "electric field gradients and quadrupole couplings", "method": {"name": "r²SCAN+U+rVV10 (U = 2.4 eV on Ni)", "program": "our DFT code", "known_error": "In our tests on 74 crystals, none a known magnet or with a U, 83 quadrupole couplings lay typically 10% from the measured ones, but small ones can be far off, and in four salts with nearly degenerate d orbitals Fe's Mössbauer splittings were mostly 1.6 to 3 times too large."}, "notes": ["The gradients are for atoms at rest. Vzz is the tensor's principal value of largest size. A coupling is the size of eQVzz/h, for the isotope's tabulated quadrupole moment Q (Stone, IAEA, INDC(NDS)-0833, 2021).", "The gradient at Ni is less sure than the known error says. In our repeats of gradients over 0.3 × 10²¹ V/m² that passed our other checks, our DFT code's and VASP's sizes differed by over a quarter at 17 of 48 sites of Ni and 12 of 44 of Ir, against 4% of all others.", "The gradients are those of the magnetic state, whose order, uneven filling of the orbitals or slight distortion can give a site a gradient or an asymmetry that the structure's symmetry forbids. Where it makes a site's atoms differ, the largest is given. An NQR line leaves out the hyperfine field of that order, which would split it.", "The remaining notes are on the crystal's structure and ground state.", "r²SCAN+U+rVV10 can choose the wrong magnetic order, or give one to a crystal that really has none."], "caution": "Some of these results are doubtful; see the notes after them.", "values": {"sites": {"Cs": {"Vzz_1e21_V_per_m2": 4.84, "asymmetry": 0.0, "isotope": "133Cs", "quadrupole_coupling_size_MHz": 0.401, "highest_NQR_line_MHz": 0.086}, "Na": {"Vzz_1e21_V_per_m2": -0.31, "asymmetry": 0.0, "isotope": "23Na", "quadrupole_coupling_size_MHz": 0.786, "highest_NQR_line_MHz": 0.393}, "Ni": {"Vzz_1e21_V_per_m2": -0.07, "asymmetry": 0.0, "isotope": "61Ni", "quadrupole_coupling_size_MHz": 0.265, "highest_NQR_line_MHz": 0.133}, "Br": {"Vzz_1e21_V_per_m2": 32.5, "asymmetry": 0.06, "Vzz_axis": "towards a neighbouring Ni", "isotope": "79Br", "quadrupole_coupling_size_MHz": 243, "highest_NQR_line_MHz": 122}}}, "structure": {"cell": {"a": 7.36, "c": 6.681}, "sites": [["Cs", "2d", "1/3", "2/3", 0.2505], ["Na", "1a", 0, 0, 0], ["Ni", "1b", 0, 0, 0.5], ["Br", "6i", 0.1641, 0.8359, 0.715]], "relaxed_in": "r²SCAN+U+rVV10 (U = 2.4 eV on Ni)", "starting_structure": "a calculated one from the Alexandria database"}, "ground_state": {"method": "r²SCAN+U+rVV10", "program": "our DFT code", "energy_above_hull_meV_per_atom": 73, "magnetic_order": "ferromagnetic", "kind_of_order_is_decided_in_this_method": false}, "notes_on_the_results": {"notes": ["Among the atoms of Br, Vzz lies along 3 different directions.", "By Löwdin's projections, Br's p orbital along the axis of Vzz holds 1.66 electrons, and the two across it 1.88 each on average. These counts move charge from anions to cations, so they compare only between sites with like neighbours, and to about 0.03 electron. In our tests such counts followed large changes of a gradient, but not always those of about 10%.", "At Cs, Na and Ni, a coarser mesh of k-points may change the gradient by up to a quarter, or by 0.04 × 10²¹ V/m² where it is small.", "The remaining notes are on the crystal's structure and ground state.", "The magnetic order is undecided, since the lowest states are too close to rank with confidence.", "The electrons with a U may settle in several states, and this is the lowest that a search found in this cell.", "The crystal comes out as a metal with its U, which suits insulators: a U favours moments, and an order of charges or orbitals that would open a gap can be missed."]}, "run_times": {"this_property": ["Our DFT code, r²SCAN+U+rVV10 single point with electric field gradients, 2 runs (10 atoms, spin-polarised): 46 s (750 k-points) and 75 s (1,452 k-points) on 16 vCPUs (Intel Xeon).", "Our DFT code, r²SCAN+U+rVV10 single point (10 atoms, 384 k-points, spin-polarised): 45 s on 16 vCPUs (Intel Xeon).", "Together these used 44 vCPU-minutes."]}}